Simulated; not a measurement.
{"formula": "Ti2As", "space_group": "Pnma", "property": "optical response and colour of a metal", "method": {"name": "r²SCAN", "program": "dft", "known_error": "In our tests on 21 metals, its reflectance near 633 nm missed the measured one by 4 percentage points in the median, but by 19 to 28 in copper, TiN and AuAl₂, and in an earlier test by 38 in VN."}, "notes": ["The spectrum is that of independent particles, without local fields or spin–orbit coupling. The free electrons' damping isn't calculated, but taken as 0.1 eV. The transitions between bands are smeared by 0.1 eV, and their lifetimes, which would smooth peaks and dips, are left out.", "A reflectance is a flat surface's at normal incidence, and the colour is that of its mirror reflection in daylight. They and ε are means over polarisations. The film is free-standing and has that mean ε, and the sunlight is AM1.5G. The sphere is far smaller than the wavelength, and a value for a range is a mean over photon energy.", "The lowest plasmon is taken as the first energy at which ε₁ rises through zero with an ε₂ under 2, or under 5 if that zero is sharp. The strongest peak of energy loss can lie far higher. Over 8 eV ε₁ often grazes zero, so the plasmon can be many eV wide, and another zero could have counted. Its energy hasn't been tested against measurement."], "structure": {"cell": {"a": 6.621, "b": 3.521, "c": 8.202}, "sites": [["Ti", "4c", 0.0488, 0.25, 0.17], ["Ti", "4c", 0.1348, 0.25, 0.5627], ["As", "4c", 0.2455, 0.25, 0.8626]], "relaxed_in": "r²SCAN", "starting_structure": "a calculated one from the Open Quantum Materials Database"}, "values": {"unscreened_plasma_energy_of_free_electrons_eV": 2.78, "least_unscreened_plasma_energy_over_polarisations_eV": 2.38, "polarisation_of_plasmon_and_onset": "along b", "lowest_plasmon_eV": 19.24, "interband_onset_eV": null, "reflectance_percent": {"450 nm": 49, "550 nm": 50, "633 nm": 52, "650 nm": 52}, "permittivity_at_633_nm": {"ε1": 1.7, "ε2": 20}, "interband_ε2": {"0.5 eV": 64, "0.75 eV": 40, "1 eV": 33, "1.25 eV": 29, "1.5 eV": 25, "2 eV": 19, "3 eV": 13, "5 eV": 11}, "colour_CIELAB": {"L*": 76, "a*": 0, "b*": 1, "C*": 1}, "sunlight_absorbed_by_an_opaque_piece_percent": 45, "daylight_through_a_10_nm_film_percent": 25, "width_of_hyperbolic_range_eV": 0.0, "absorption_of_a_small_sphere_in_water_um2_per_um3": {"400 to 700 nm": 15, "700 to 1350 nm": 5.2}, "mean_interband_ε2_from_800_to_2500_nm": 36}, "ground_state": {"method": "r²SCAN", "program": "dft", "energy_above_hull_meV_per_atom": 0, "magnetic_order": "none"}, "notes_on_the_results": {"notes": ["The free electrons' plasma energy is 2.78 eV (2.4 along a, 3.1 along b and 2.8 along c). The plasmon is given for light polarised along b, where the crystal conducts best. That polarisation's ε₁ first rises through zero at 0.67 eV, but with an ε₂ of 43 that is too damped to count as a plasmon. The lowest zero that is sharp, or has little loss, is the plasmon at 19.24 eV.", "Up to 8 eV, the mean ε₂ of the transitions between bands has a local peak of 11 at 5.1 eV. For light polarised along b, the ε₂ of the transitions between bands is already over 1 at 0.3 eV, the lowest energy that is looked at, so no onset is given. A clear window, in which it stays under 1 just above the plasmon, is looked for only where the plasmon lies under 5 eV.", "Between 0.5 and 5 eV, a small sphere of it in water absorbs with its most prominent peak at 4.00 eV, where its cross-section for each volume is 40 μm² per μm³ and ε is −0.98 + 8.1i for the polarisation that absorbs most. The sphere's plasmon needs ε₁ near −3.5 and a small ε₂.", "From 3.19 eV to 4.09 eV, ε₁ is negative for one polarisation and positive for another, and that is the widest of several such stretches. But to count as hyperbolic it has to be larger in size than ε₂ in both, and no such range is 0.05 eV wide. Within that stretch it comes nearest at 3.92 eV, where ε is −1.8 + 9.1i along a, 0.96 + 10i along b and 2.0 + 7.7i along c."]}, "run_times": {"this_property": ["r²SCAN single point with independent-particle optics (12 atoms, 320 k-points, 160-point k-mesh for the optics, 178 bands, k·p interpolation between the k-points): 1.9 min on 4 vCPUs (AMD EPYC)."]}}